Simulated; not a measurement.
{"formula": "Cu2CoSnS4", "space_group": "I-42m", "property": "the electronic and static permittivities, Born charges and optical vibrations at Γ", "method": {"name": "the dielectric response, starting from the crystal as relaxed in revPBE", "program": "our DFT code", "as_run": ["Our DFT code calculated the response to a field and the vibrations at Γ by perturbation theory in revPBE, for the relaxed crystal, in its magnetic order and averaged over that order's domains. The k-mesh may be coarse for the vibrations. It wasn't refined further, since a small error in their forces would change the static permittivity by under 4%."], "in_general": "Perturbation theory gives the electronic permittivity and, except in most magnets, the Born charges. Where it can't take the ground state's functional, another stands in. Harmonic vibrations give the ions' part. Against measurements, r²SCAN's electronic permittivity was typically 5% off (HSE06's 2%), at worst 31% high or 66% low, and the top frequency 3%. Across 120 crystals, r²SCAN's static permittivity was typically 4% off below 20, and 21% above. Our DFT code gives the electrons' response and force constants. A repeat uses VASP. Our own scripts take slopes where runs give only forces or Berry phases, impose symmetry and sum rules, find the modes, and apply Gonze and Lee's formulas.", "caveats": ["In our tests r²SCAN's ε∞ was 7% above measurement in GaAs, but 29% in Cu₂O, whose band edge has d states."]}, "caution": "Some of these results are doubtful; see the notes after them.", "values": {"electronic_permittivity": null, "static_permittivity": null, "refractive_index": null, "birefringence": null, "lowest_optical_vibration_at_Γ_in_cm⁻¹": null, "highest_vibration_at_Γ_without_the_longitudinal_shift_in_cm⁻¹": null, "highest_vibration_at_Γ_with_the_longitudinal_shift_in_cm⁻¹": null}, "structure": {"cell": {"a": 5.46, "c": 10.855}, "sites": [["Cu", "4d", 0, 0.5, 0.25], ["Co", "2a", 0, 0, 0], ["Sn", "2b", 0, 0, 0.5], ["S", "8i", 0.2326, 0.2326, 0.1307]], "relaxed_in": "revPBE", "starting_structure": "a measured one from the Crystallography Open Database"}, "notes_on_the_results": {"notes": ["Our DFT code calculated the response to a field and the vibrations at Γ by perturbation theory in revPBE, for the relaxed crystal, in its magnetic order and averaged over that order's domains. The k-mesh may be coarse for the vibrations. It wasn't refined further, since a small error in their forces would change the static permittivity by under 4%.", "This tool's values are printed only as calculated, and are too unsure to count as results. In revPBE the least direct gap is only 0.23 eV, under our limit of 0.3 eV, below which the response to a field may not be converged. The response to a field didn't converge with the k-points. Our DFT code puts the error of ε∞ at 1.5.", "Electronic permittivity ε∞, with the ions held: 20.87 in the plane of a and b and 21.22 along c, with a mean of 20.99. Well below the gap and above the vibrations, the mean gives a refractive index of 4.581, and the birefringence is 0.037, with the higher index for a field along c. In revPBE, whose gaps are usually too narrow, the least direct gap is only 0.23 eV, so the index and the figures that follow from it may be too large. In our tests r²SCAN's ε∞ was 7% above measurement in GaAs, but 29% in Cu₂O, whose band edge has d states.", "Born charges in e, as means over directions: Cu +0.79, Co +0.86, Sn +3.16 (principal values +2.53, +3.47 and +3.47), S −1.40 (principal values −2.23, −1.11 and −0.86).", "Static permittivity, with the ions free and the cell held: 23.1 in the plane of a and b and 22.5 along c, with a mean of 22.9. Of the 1.94 that the ions add to the mean, 0.78 comes from the vibration at 295 cm⁻¹ (kinetic energy 81% S and 14% Sn), 0.41 from that at 233 cm⁻¹ (75% S and 20% Cu) and 0.23 from that at 288 cm⁻¹ (57% S and 35% Co). The lowest vibration that adds 0.1 or more is at 106 cm⁻¹ (51% Sn, 29% Co and 18% S), and adds 0.10. The polar vibrations' mean frequency, weighted by what each adds and taken over inverse squares, is 215 cm⁻¹. That leaves out those under 106 cm⁻¹, which together add only 0.09.", "Optical vibrations at Γ, without the longitudinal shift, in cm⁻¹: 80* (×2), 83, 102* (×2), 106*, 148*, 157* (×2), 233* (×2), 250, 258, 281, 285* (×2), 288*, 289, 295* (×2), 306*. Those marked * are infrared-active. The lowest one's kinetic energy is 49% Cu, 29% Sn and 14% S, and the highest one's 86% S and 10% Sn. With the field that a long polar wave brings, the highest frequency in any direction is 307 cm⁻¹."], "on_the_method": {"caveats": ["This tool's values are printed only as calculated, and are too unsure to count as results.", "In revPBE, whose gaps are usually too narrow, the least direct gap is only 0.23 eV, so the index and the figures that follow from it may be too large."]}}, "run_times": {"this_calculation": ["Our DFT code, revPBE DFPT Γ-point phonons, permittivity and Born charges with their ground state (16 atoms, 120 k-points, 1,320-point k-mesh for the field's response in a reduced basis, spin-polarised): 85 min on 32 vCPUs (Intel Xeon).", "Our DFT code, revPBE DFPT permittivity and Born charges with their ground state (16 atoms, 480 k-points, 1,536-point k-mesh for the field's response in a reduced basis, spin-polarised): 17 min on 32 vCPUs (AMD EPYC).", "Together these used 54 vCPU-hours."]}}